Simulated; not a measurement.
{"property": "binding energies and charge levels of a defect pair", "host": "α-Al₂O₃", "formula": "Al2O3", "space_group": "R-3c", "defect": "Si on a site of Al next to an interstitial O", "symbol": "Si_Al–O_i", "method": "The defects' values and the gaps are calculated by DFT, and not measured. The main ones are the hybrid HSE06's, with PBE0's and r²SCAN's beside them where those were obtained. The program is the DFT code, a plane-wave PAW code, at 420 eV, with one mean-value k-point in each supercell. In every functional the cell is held at r²SCAN's lattice, and the host's sites and the distances between them are r²SCAN's. At each charge r²SCAN relaxed many starts in the small cell (sites, bonds made or broken, spins and random moves), and the best of those in the main cell. HSE06 then relaxed the best few at the charges that might be stable, with further starts where a carrier might settle on one atom. PBE0, whose gap is wider, relaxed HSE06's lowest states again. Charged cells have Kumagai and Oba's correction (Phys. Rev. B 89, 195205), by our own code, with the static permittivity. Band edges are the perfect crystal's in the same functional, a hybrid's from a coarse mesh plus r²SCAN's change to a fine one, and they aren't shifted to the measured gap. As a check of the size, r²SCAN's lowest structures were relaxed again in the large cell. There is no spin–orbit coupling, dispersion term or vibrational energy. Each run's spin is collinear and fixed. Open shells with no net spin were tried only on dangling bonds in a covalent crystal, or where some moments had turned over by themselves. Holes on separate anions were mostly tried only with parallel spins, so their net spin is undecided.", "known_error": "Against 60 measured levels of pairs, most of them in Si and none a deep one in an oxide, this method's HSE06 missed by 0.09 eV on average and by at most 0.42, so close levels or spins may be in the wrong order, and 14 of the 60 came out metastable or at or beyond a band's edge. Against 18 measured binding energies HSE06 missed by 0.21 eV on average and by at most 0.74, nearly always binding too strongly. Other functionals' values weren't checked against measurements. Levels in wide-gap oxides and nitrides are probably less sure, since they move with the share of exact exchange. The large cell moved about 95% of r²SCAN's levels and bindings by 0.09 eV or less, though it tends to move a layered host's further. Searching 61 defects again, with three times the random moves, found a lower state in HSE06 for 5 of them, by 0.2 to 0.5 eV, and at 7 of 183 stable charges.", "definitions": "The two parts are nearest neighbours of their kinds of site, and an interstitial lies beside its partner or on an atom beside it. A binding energy is the separate parts' energy less the pair's, so it's positive where they attract. At a fixed charge the parts share it in the cheapest way that their counted states allow, which may leave a hole (h⁺) or an electron (e⁻) to the crystal. At a given Fermi level each has its own stable charge, and electrons come and go at that level. A neutral defect is the lowest of its neutral state and its charged ones with their carriers given to the crystal, at the band's edge or self-trapped. Each charge has the lowest sites, shape and spin that were found for it, so a level may join states on unlike sites. Levels are thermodynamic. Stable charges, structures and unlabelled values are HSE06's. A level at or just beyond an edge is of a localised state, and may lie inside the real gap, above all where HSE06's is too narrow. Another functional's values are for the same charges, from its own valence band, and may lie outside its own gap. They're left out where no such state was obtained in it, or its lowest isn't counted. A state isn't counted if a carrier has over 30% of its weight spread on the far half of the atoms, so shallow, hydrogen-like levels are missing, and such a donor or acceptor shows as charged across the gap. Nor is one in which the host breaks down at an extreme charge, by joining its anions with more holes than the parts bring or by further atoms leaving their sites, though most that have a milder charge's shape do count, as do most pairs with v_O at +2. Such states weren't searched in full. A state's energy is its cell's less the perfect cell's, with its electrons exchanged at the valence band's top and no reservoir for its atoms. Its nearest atoms are in Å from its middle. An atom's moment is the spin in its share of the cell, which can be a neighbour's dangling bond's. A small v is a vacancy.", "notes_with_values_in_HSE06_unless_they_name_another_method": ["Some of these results are doubtful; see the notes after them."], "band_gap_eV": {"HSE06": 8.11, "PBE0": 8.86, "r2SCAN": 7.14}, "binding_energies": {"at_fixed_charge": [{"reaction": "Si_Al(+1) + O_i(+1) → Si_Al–O_i(+2)", "binding_eV": {"HSE06": -0.18, "PBE0": -0.18, "r2SCAN": -0.16, "r2SCAN_in_the_large_cell": -0.16}}, {"reaction": "Si_Al(+1) + O_i(0) → Si_Al–O_i(+1)", "binding_eV": {"HSE06": 0.3, "PBE0": 0.3, "r2SCAN": 0.25, "r2SCAN_in_the_large_cell": 0.25}}, {"reaction": "Si_Al(+1) + O_i(-2) → Si_Al–O_i(-1)", "binding_eV": {"HSE06": 0.97, "PBE0": 0.97, "r2SCAN": 0.99, "r2SCAN_in_the_large_cell": 1.01}}, {"reaction": "Si_Al(-1) + O_i(-2) → Si_Al–O_i(-3)", "binding_eV": {"HSE06": 0.37, "PBE0": 0.36, "r2SCAN": 0.35, "r2SCAN_in_the_large_cell": 0.3}}], "by_fermi_level_in_HSE06": [{"fermi_level": "the valence band's top", "reaction": "Si_Al(+1) + O_i(+2) + e⁻ → Si_Al–O_i(+2)", "binding_eV": {"HSE06": -0.28}}, {"fermi_level": "mid-gap", "reaction": "Si_Al(+1) + O_i(0) + 2 e⁻ → Si_Al–O_i(-1)", "binding_eV": {"HSE06": 0.56}}, {"fermi_level": "the conduction band's bottom", "reaction": "Si_Al(-3) + O_i(-2) → Si_Al–O_i(-3) + 2 e⁻", "binding_eV": {"HSE06": -0.21}}], "between_neutral_defects_in_HSE06": {"binding_eV": {"HSE06": 3.59}, "with_their_carriers_in_the_crystal": []}}, "stable_charges_in_HSE06": [2, 1, -1, -3], "charge_transition_levels": [{"transition": "(+2/+1)", "above_valence_band_eV": {"HSE06": 0.74, "PBE0": 1.12, "r2SCAN": 0.15, "r2SCAN_in_the_large_cell": 0.15}, "below_conduction_band_in_HSE06_eV": 7.36}, {"transition": "(+1/-1)", "above_valence_band_eV": {"HSE06": 3.92, "PBE0": 4.3, "r2SCAN": 3.07, "r2SCAN_in_the_large_cell": 3.06}, "below_conduction_band_in_HSE06_eV": 4.18}, {"transition": "(-1/-3)", "above_valence_band_eV": {"HSE06": 7.34, "PBE0": 7.73, "r2SCAN": 6.6, "r2SCAN_in_the_large_cell": 6.64}, "below_conduction_band_in_HSE06_eV": 0.76}], "levels_of_metastable_charges_between": [{"transition": "(+1/0)", "above_valence_band_eV": {"HSE06": 4.36, "r2SCAN": 3.34}, "below_conduction_band_in_HSE06_eV": 3.74}, {"transition": "(0/-1)", "above_valence_band_eV": {"HSE06": 3.49, "r2SCAN": 2.8}, "below_conduction_band_in_HSE06_eV": 4.62}, {"transition": "(-1/-2)", "above_valence_band_eV": {"HSE06": 7.37, "r2SCAN": 6.51}, "below_conduction_band_in_HSE06_eV": 0.74}, {"transition": "(-2/-3)", "above_valence_band_eV": {"HSE06": 7.32, "r2SCAN": 6.69}, "below_conduction_band_in_HSE06_eV": 0.79}], "parts_alone": {"Si_Al": {"stable_charges_in_HSE06": [1, -1, -2, -3], "charge_transition_levels": [{"transition": "(+1/-1)", "above_valence_band_eV": {"HSE06": 7.04, "PBE0": 7.43, "r2SCAN": 6.29, "r2SCAN_in_the_large_cell": 6.29}, "below_conduction_band_in_HSE06_eV": 1.06}, {"transition": "(-1/-2)", "above_valence_band_eV": {"HSE06": 7.74, "PBE0": 8.12, "r2SCAN": 6.89, "r2SCAN_in_the_large_cell": 6.83}, "below_conduction_band_in_HSE06_eV": 0.37}, {"transition": "(-2/-3)", "above_valence_band_eV": {"HSE06": 7.89, "PBE0": 8.27, "r2SCAN": 7.28, "r2SCAN_in_the_large_cell": 7.34}, "below_conduction_band_in_HSE06_eV": 0.22}], "levels_of_metastable_charges_between": [{"transition": "(+1/0)", "above_valence_band_eV": {"HSE06": 7.66, "r2SCAN": 6.78}, "below_conduction_band_in_HSE06_eV": 0.45}, {"transition": "(0/-1)", "above_valence_band_eV": {"HSE06": 6.43, "r2SCAN": 5.79}, "below_conduction_band_in_HSE06_eV": 1.68}]}, "O_i": {"stable_charges_in_HSE06": [2, 1, 0, -2], "charge_transition_levels": [{"transition": "(+2/+1)", "above_valence_band_eV": {"HSE06": 0.1, "PBE0": 0.47, "r2SCAN": -0.36, "r2SCAN_in_the_large_cell": -0.35}, "below_conduction_band_in_HSE06_eV": 8.01}, {"transition": "(+1/0)", "above_valence_band_eV": {"HSE06": 1.23, "PBE0": 1.6, "r2SCAN": 0.55, "r2SCAN_in_the_large_cell": 0.56}, "below_conduction_band_in_HSE06_eV": 6.88}, {"transition": "(0/-2)", "above_valence_band_eV": {"HSE06": 4.26, "PBE0": 4.64, "r2SCAN": 3.44, "r2SCAN_in_the_large_cell": 3.44}, "below_conduction_band_in_HSE06_eV": 3.84}], "levels_of_metastable_charges_between": [{"transition": "(0/-1)", "above_valence_band_eV": {"HSE06": 4.68, "PBE0": 5.07, "r2SCAN": 3.72, "r2SCAN_in_the_large_cell": 3.72}, "below_conduction_band_in_HSE06_eV": 3.42}, {"transition": "(-1/-2)", "above_valence_band_eV": {"HSE06": 3.84, "PBE0": 4.22, "r2SCAN": 3.16, "r2SCAN_in_the_large_cell": 3.16}, "below_conduction_band_in_HSE06_eV": 4.27}]}}, "states": [{"method": "HSE06", "charge": 3, "stable_for_fermi_levels_eV": null, "net_spin_μB": 0, "structure": "One O lies between the sites, with 2 O at 1.42 to 1.46 Å and 1 Al at 1.80 Å. One Si lies 0.31 Å from a 6-fold site of Al, with 6 O at 1.72 to 1.88 Å. Those two atoms are 2.63 Å apart.", "energy_eV": {"HSE06": -661.833}, "of_which_Kumagai_Oba_correction_eV": 1.72}, {"method": "HSE06", "charge": 2, "stable_for_fermi_levels_eV": [0.0, 0.74], "net_spin_μB": 1, "structure": "One Si lies 0.42 Å from a 6-fold site of Al, with 6 O at 1.67 to 1.84 Å. One O lies 0.99 Å from a 4-fold site of O, with 1 O at 1.31 Å and 1 Si at 1.71 Å. Those two atoms are 1.71 Å apart. Its largest moments, in μB, are 0.52 on O, 0.21 on O and 0.15 on O.", "energy_eV": {"HSE06": -662.208}, "of_which_Kumagai_Oba_correction_eV": 0.826, "nearest_atoms": ["O 0.23 -0.46 0.68", "Si -0.23 0.46 -0.68", "O 0.90 -1.55 0.41", "O -0.83 1.54 -1.81", "O -1.75 0.24 0.23", "O 0.58 1.71 0.29", "O 1.27 0.20 -1.66", "O -0.80 -0.97 -1.70", "O -0.84 -1.38 2.63", "O 1.57 0.23 2.57", "Al -0.17 -2.78 1.41", "Al -0.10 0.17 -3.22", "Al 2.40 -1.28 1.86"], "next_state_found": {"method": "HSE06", "higher_by_eV": {"HSE06": 0.27}, "net_spin_μB": 1, "structure": "One O lies between the sites, with 1 O at 1.32 Å and 1 Al at 1.76 Å. One Si lies on a 6-fold site of Al, with 6 O at 1.77 to 1.87 Å. Those two atoms are 2.82 Å apart. Of the host's other atoms, these have drawn apart: Al–O from 1.86 to 2.54 Å. Its largest moments, in μB, are 0.57 on O, 0.20 on O and 0.12 on O."}}, {"method": "HSE06", "charge": 1, "stable_for_fermi_levels_eV": [0.74, 3.92], "net_spin_μB": 0, "structure": "One Si lies 0.33 Å from a 6-fold site of Al, with 6 O at 1.65 to 1.88 Å. One O lies 0.95 Å from a 4-fold site of O, with 1 O at 1.38 Å, 1 Si at 1.65 Å and 1 Al at 2.22 Å. Those two atoms are 1.65 Å apart.", "energy_eV": {"HSE06": -661.464}, "of_which_Kumagai_Oba_correction_eV": 0.242, "nearest_atoms": ["O 0.19 -0.50 0.63", "Si -0.19 0.50 -0.63", "O 1.16 -1.47 0.41", "O -0.77 1.60 -1.81", "O -1.76 0.35 0.21", "O 0.63 1.81 0.27", "O 1.33 0.29 -1.69", "O -0.77 -0.89 -1.76", "Al -0.07 -2.59 1.32", "O -0.81 -1.28 2.64", "O 1.63 0.34 2.54", "Al -0.05 0.27 -3.20"], "next_state_found": {"method": "HSE06", "higher_by_eV": {"HSE06": 0.13}, "net_spin_μB": 0, "structure": "One Si lies 0.32 Å from a 6-fold site of Al, with 6 O at 1.69 to 1.92 Å. One O lies 0.69 Å from a 4-fold site of O, with 1 O at 1.34 Å and 2 Al at 1.76 to 1.81 Å. Those two atoms are 2.55 Å apart. Of the host's other atoms, these have drawn apart: Al–O from 1.86 to 2.57 Å and Al–O from 1.97 to 2.67 Å."}}, {"method": "HSE06", "charge": 0, "stable_for_fermi_levels_eV": null, "net_spin_μB": 1, "structure": "One O lies between the sites, with 4 Al at 1.85 to 2.30 Å and 4 O at 1.88 to 2.39 Å. One Si lies on a 6-fold site of Al, with 6 O at 1.69 to 1.95 Å. Those two atoms are 3.72 Å apart. Of the host's other atoms, these have drawn apart: Al–O from 1.97 to 2.60 Å. Its largest moments, in μB, are 0.48 on O and 0.45 on O.", "energy_eV": {"HSE06": -657.101}, "of_which_Kumagai_Oba_correction_eV": 0}, {"method": "HSE06", "charge": -1, "stable_for_fermi_levels_eV": [3.92, 7.34], "net_spin_μB": 0, "structure": "One O lies between the sites, with 4 Al at 1.85 to 1.93 Å and 3 O at 2.16 to 2.28 Å. One O lies between the sites, with 4 Al at 1.86 to 1.97 Å and 3 O at 2.16 to 2.28 Å. One Si lies on a 6-fold site of Al, with 6 O at 1.69 to 1.99 Å. A 4-fold site of O is empty, 1.14 Å from the O, 1.09 Å from the O and 4.75 Å from the Si.", "energy_eV": {"HSE06": -653.615}, "of_which_Kumagai_Oba_correction_eV": 0.087, "nearest_atoms": ["O -0.49 0.15 -0.06", "O -0.52 1.23 1.81", "Si 1.24 -2.09 -2.65", "Al -1.08 -0.56 1.58", "Al -1.08 1.97 0.20", "O 0.72 -0.96 -1.49", "O -0.27 -2.01 -3.47", "O 1.96 -3.46 -3.41", "O 2.13 -0.77 -3.45", "Al 1.23 0.65 -0.50", "Al 1.22 0.78 2.31", "Al -1.07 -0.50 -1.77", "O 0.55 -3.32 -1.33", "Al -1.05 1.94 3.57", "O 2.73 -2.11 -1.33", "O 0.72 2.32 3.25", "O -2.12 0.94 -1.46", "O -2.12 0.50 3.27", "O 0.31 2.10 -1.27", "O 0.31 -0.68 3.05", "O 1.91 1.94 0.90", "O 1.91 -0.55 0.87", "O -0.39 -2.21 0.88", "O -0.39 3.61 0.90", "O -2.84 1.96 0.88"], "next_state_found": {"method": "HSE06", "higher_by_eV": {"HSE06": 0.09}, "net_spin_μB": 0, "structure": "One O lies between the sites, with 4 Al at 1.85 to 1.93 Å and 3 O at 2.09 to 2.22 Å. One Si lies on a 6-fold site of Al, with 6 O at 1.65 to 2.02 Å. Those two atoms are 3.20 Å apart. Of the host's other atoms, these have drawn apart: O–Al from 1.97 to 2.62 Å."}}, {"method": "HSE06", "charge": -2, "stable_for_fermi_levels_eV": null, "net_spin_μB": 1, "structure": "One O lies between the sites, with 4 Al at 1.85 to 2.01 Å and 3 O at 2.12 to 2.28 Å. One Si lies 0.64 Å from a 6-fold site of Al, with 4 O at 1.70 to 1.85 Å. One O lies between the sites, with 1 Si at 1.70 Å, 3 Al at 1.90 to 1.98 Å and 4 O at 2.12 to 2.46 Å. A 4-fold site of O is empty, 1.08 Å from the O, 2.82 Å from the Si and 1.13 Å from the O. Its largest moments, in μB, are 0.54 on Si.", "energy_eV": {"HSE06": -646.246}, "of_which_Kumagai_Oba_correction_eV": 0.384}, {"method": "HSE06", "charge": -3, "stable_for_fermi_levels_eV": [7.34, 8.11], "net_spin_μB": 0, "structure": "One O lies between the sites, with 4 Al at 1.77 to 2.02 Å and 3 O at 2.15 to 2.31 Å. One Si lies between the sites, with 4 O at 1.72 to 1.89 Å. One O lies between the sites, with 1 Si at 1.79 Å, 3 Al at 1.82 to 1.91 Å and 3 O at 2.15 to 2.26 Å. A 4-fold site of O is empty, 1.18 Å from the O, 2.87 Å from the Si and 1.10 Å from the O. A 6-fold site of Al is empty, 4.30 Å from the O, 1.18 Å from the Si and 2.16 Å from the O. The two empty sites are 3.22 Å apart. Of the host's other atoms, these have drawn apart: O–Al from 1.97 to 2.71 Å.", "energy_eV": {"HSE06": -638.928}, "of_which_Kumagai_Oba_correction_eV": 1.069, "nearest_atoms": ["O 1.13 1.78 0.74", "Si -0.85 -1.37 0.27", "O 0.00 0.16 -0.09", "O -2.09 -0.39 -0.39", "O 0.79 -1.96 -0.02", "Al 1.55 2.56 -0.79", "Al 1.56 -0.06 0.90", "Al -0.97 0.87 -1.45", "O -1.78 -2.99 -0.01", "Al -0.72 1.22 1.31", "Al 1.50 2.37 2.63", "O -0.11 -3.01 -2.35", "O -0.17 -0.35 -2.45", "O -2.46 -1.74 -2.45", "O -0.27 2.72 2.27", "O 2.54 0.91 2.34", "Al -0.87 -1.54 2.66", "O 3.31 2.42 -0.09", "O 0.25 -0.01 2.33", "O 0.74 4.09 -0.04", "O -1.56 2.32 -0.01", "O 0.05 2.42 -2.12", "Al -0.89 -1.70 -3.42"], "next_state_found": {"method": "HSE06", "higher_by_eV": {"HSE06": 0.03}, "net_spin_μB": 0, "structure": "One Si lies 0.50 Å from a 6-fold site of Al, with 3 O at 1.64 to 1.82 Å. One O lies between the sites, with 1 Si at 1.64 Å, 3 Al at 1.85 to 2.18 Å and 3 O at 2.17 to 2.20 Å. Those two atoms are 1.64 Å apart. Of the host's other atoms, these have drawn together: Al–O from 3.22 to 1.96 Å."}}, {"method": "HSE06", "charge": -4, "stable_for_fermi_levels_eV": null, "net_spin_μB": 1, "structure": "One O lies between the sites, with 4 Al at 1.77 to 2.04 Å and 3 O at 2.13 to 2.29 Å. One Si lies 0.89 Å from a 6-fold site of Al, with 4 O at 1.76 to 2.25 Å. One O lies between the sites, with 1 Si at 1.76 Å, 3 Al at 1.80 to 1.91 Å and 3 O at 2.13 to 2.32 Å. A 4-fold site of O is empty, 1.18 Å from the O, 2.77 Å from the Si and 1.03 Å from the O. Of the host's other atoms, these have drawn apart: Al–O from 1.97 to 2.56 Å. Its largest moments, in μB, are 0.56 on Si.", "energy_eV": {"HSE06": -630.734}, "of_which_Kumagai_Oba_correction_eV": 1.969}, {"method": "HSE06", "charge": -5, "stable_for_fermi_levels_eV": null, "net_spin_μB": 0, "structure": "One O lies between the sites, with 4 Al at 1.77 to 2.05 Å and 3 O at 2.15 to 2.30 Å. One Si lies 0.81 Å from a 6-fold site of Al, with 3 O at 1.73 to 2.18 Å. One O lies between the sites, with 3 Al at 1.78 to 1.88 Å, 1 Si at 1.81 Å and 2 O at 2.15 to 2.24 Å. A 4-fold site of O is empty, 1.19 Å from the O, 2.84 Å from the Si and 1.04 Å from the O. Of the host's other atoms, these have drawn apart: O–Al from 1.97 to 2.67 Å, Al–O from 1.97 to 2.77 Å, Al–O from 1.86 to 2.71 Å, Al–O from 1.97 to 2.65 Å and Al–O from 1.97 to 2.67 Å.", "energy_eV": {"HSE06": -622.608}, "of_which_Kumagai_Oba_correction_eV": 3.191}], "search": {"charges_tried": [-7, -6, -5, -4, -3, -2, -1, 0, 1, 2, 3], "r2SCAN_relaxations_in_the_small_cell": 706, "r2SCAN_relaxations_in_the_main_cell": 96, "HSE06_relaxations": 52}, "host_crystal": {"lattice": "relaxed in r²SCAN", "primitive_cell_Å": ["-4.7587 0.0000 0.0000", "2.3794 -4.1212 0.0000", "-2.3794 1.3737 4.3315"], "atoms_Å": ["Al -4.7587 0.0000 1.9243", "Al 0.0000 -2.7474 2.4072", "Al -2.3794 -1.3737 0.2415", "Al -2.3794 -1.3737 4.0901", "O -3.3008 0.0000 3.2487", "O -1.4579 -2.7474 1.0829", "O -3.1083 -2.8586 3.2487", "O -1.6504 0.1112 1.0829", "O -0.7289 -1.2626 3.2487", "O -4.0298 -1.4849 1.0829"], "static_permittivity_in_r2SCAN_xx_yy_zz": [9.3, 9.3, 11.3], "supercells": {"small": {"atoms": 80, "nearest_image_Å": 9.5}, "main": {"atoms": 190, "nearest_image_Å": 12.7, "matrix": [[-2, -3, -1], [0, 2, -1], [3, 0, -1]], "k_point": [0.23, -0.23, -0.25]}, "large": {"atoms": 380, "nearest_image_Å": 16.1}}}, "notes_on_the_results": {"notes_with_values_in_HSE06_unless_they_name_another_method": ["Si_Al(-2) has more electrons than such parts usually hold, near the conduction band, so some may be the host's own.", "Si_Al(-3) has more electrons than such parts usually hold, near the conduction band, so some may be the host's own.", "O_i(+2) has another spin within 0.1 eV, so its spin is undecided.", "O_i(+2) has a state in which atoms of the host have joined or left their sites to take the further holes, which isn't counted. It would lie under the less positive charges for a Fermi level below 0.34 eV. The state that is given lies 0.24 eV above it."]}, "run_times": ["search of many r²SCAN relaxations, four at a time, in the small cell, 16 runs (80 to 81 atoms): 606 to 1,474 s each on 16 vCPUs (AMD EPYC).", "r²SCAN relaxation, in the main cell, 97 runs: 32 to 240 s each on 8 vCPUs (AMD EPYC).", "HSE06 band edges, in the primitive cell (10 atoms): 9 s on 32 vCPUs (AMD EPYC).", "r²SCAN band edges, in the primitive cell, 2 runs (10 atoms): 8 to 29 s each on 32 vCPUs (AMD EPYC).", "HSE06 relaxation, in the main cell, 53 runs: 5 to 17 s each on one H100.", "r²SCAN relaxation, in the large cell: 32 s on 32 vCPUs (AMD EPYC).", "r²SCAN relaxation, in the large cell, 6 runs: 5 to 9 s each on one H100.", "PBE0 relaxation, in the main cell, 7 runs: 5 to 9 s each on one H100.", "PBE0 band edges, in the primitive cell (10 atoms): 10 s on 32 vCPUs (AMD EPYC)."]}